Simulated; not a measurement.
{"formula": "TiV3Se8", "space_group": "R-3m", "property": "one free layer's structure and bands, and the energy to peel it off the crystal", "method": {"name": "r²SCAN+rVV10", "program": "dft", "known_error": "Layers with moments or a Hubbard U are all but untested against measurement, and in our tests of r²SCAN+rVV10 on others its exfoliation energies lay within the wide scatter of measurements for three crystals and 35% under the one measurement for a fourth, and of gapless layers only graphene has been compared, whose work function it put 0.3 eV too low."}, "notes": ["The layer's values leave out spin–orbit coupling.", "The free layer keeps the order of spins that it has within the crystal, and no other was tried.", "r²SCAN can give a metal moments that the real one lacks, so the layer's may be false, and so may the bands that it has with them.", "The shortest contact between the crystal's layers is Se–Se.", "The layer was relaxed with about 14 Å of vacuum between its images, keeping its symmetry, and wasn't tested for distortions or unstable vibrations. Its cell is converged to about 0.3% by its stress, with any steps made between relaxations in fixed cells.", "The space group and the ground state are the bulk crystal's, as are the sizes of the errors in the later notes, though their warnings about the method hold for the layer too.", "The remaining notes are on the crystal's structure and ground state.", "Without a U, r²SCAN+rVV10 can turn an insulating sulfide or selenide with moments into a metal, as r²SCAN did GaV₄S₈ in our tests, though most such metals had no gap in HSE06 either.", "r²SCAN+rVV10 can give a metal moments that are too large, or that the real one lacks, and can choose the wrong order."], "caution": "Some of these results are doubtful; see the notes after them.", "values": {"exfoliation_energy_meV_per_Å2": 20.8, "exfoliation_energy_meV_per_atom": 70, "exfoliation_energy_from_a_better_stacking_meV_per_Å2": 22.9, "layer_band_gap_eV": 0.0, "layer_states_at_fermi_level_per_eV_per_atom": 0.18, "layer_work_function_eV": 5.58, "layer_magnetic_order": "ferromagnetic", "layer_net_moment_μB_per_formula_unit": 3.59, "layer_thickness_between_outermost_nuclei_Å": 3.11, "layer_strain_when_freed_percent": 0.0, "layer_spacing_in_the_crystal_Å": 6.32, "shortest_contact_between_layers_Å": 3.76}, "structure": {"free_layer": {"layer_group_in_its_standard_setting": "p-3m1", "cell": {"a": 6.841, "b": 6.841, "gamma": 120.0}, "columns": ["element", "x", "y", "height_Å", "moment_within_its_sphere_μB"], "atoms": [["Ti", 0.0, 0.0, 0.0, 0.18], ["V", 0.0, 0.5, 0.0, 1.27], ["V", 0.5, 0.0, 0.0, 1.27], ["V", 0.5, 0.5, 0.0, 1.27], ["Se", 0.336, 0.168, -1.556, -0.09], ["Se", 0.832, 0.168, -1.556, -0.09], ["Se", 0.832, 0.664, -1.556, -0.09], ["Se", 0.3333, 0.6667, -1.526, -0.13], ["Se", 0.6667, 0.3333, 1.526, -0.13], ["Se", 0.168, 0.336, 1.556, -0.09], ["Se", 0.168, 0.832, 1.556, -0.09], ["Se", 0.664, 0.832, 1.556, -0.09]], "relaxed_in": "r²SCAN+rVV10"}, "bulk_crystal": {"cell": {"a": 6.841, "c": 18.95}, "sites": [["Ti", "3a", 0, 0, 0], ["V", "9e", 0.5, 0, 0], ["Se", "6c", 0, 0, 0.2529], ["Se", "18h", 0.1653, 0.8347, 0.5846]], "relaxed_in": "r²SCAN+rVV10", "starting_structure": "a calculated one from the Alexandria database"}}, "ground_state": {"method": "r²SCAN+rVV10", "program": "dft", "energy_above_hull_meV_per_atom": 16, "magnetic_order": "ferromagnetic", "kind_of_order_is_decided_in_this_method": false}, "notes_on_the_results": {"notes": ["By an estimate from runs of rigid layers, the crystal would gain 2.0 meV/Å² by sliding its layers to another stacking.", "The remaining notes are on the crystal's structure and ground state.", "The magnetic order is undecided, since the lowest states are too close to rank with confidence."]}, "run_times": {"this_property": ["r²SCAN+rVV10 single point, 10 runs (12 atoms, spin-polarised): from 7 s (64 k-points, cell with vacuum) to 74 s (704 k-points) on 16 vCPUs (AMD EPYC), summing to 6.7 min.", "r²SCAN+rVV10 relaxation in a fixed cell, 2 runs (12 atoms, 64 k-points, spin-polarised, cell with vacuum): 11 s (4 steps) and 12 s (3 steps) on 16 vCPUs (AMD EPYC).", "r²SCAN+rVV10 single point with band energies (12 atoms, 64 k-points, bands at 57 k-points, spin-polarised, cell with vacuum): 36 s on 16 vCPUs (AMD EPYC).", "Together these used 2.0 vCPU-hours."]}}